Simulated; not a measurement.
{"formula": "BaSnCl6", "space_group": "Cc", "property": "Mössbauer parameters", "of": {"nucleus": "119Sn"}, "method": {"name": "r²SCAN+rVV10", "program": "dft", "known_error": "In our tests its isomer shifts missed 27 measured ones by 0.12 mm/s on average, and its splittings were typically a quarter off, and too large for tin(II)."}, "notes": ["The parameters are for atoms at rest. Velocities are for the γ ray of 23.87 keV. The splitting has the sign of eQVzz, for the excited level's tabulated quadrupole moment Q of −132 mb (Stone, IAEA, INDC(NDS)-0833, 2021).", "The isomer shift is against CaSnO₃ or SnO₂, from the density at the nucleus by a straight line that is fitted to the measured shifts of 27 sites. How well it ranks similar crystals hasn't been tested.", "Spin–orbit coupling is left out, which can move the gradients at and beside Sn. In our tests it moved some heavy elements' by next to nothing, and Bi's in Bi₂Se₃ by over half.", "The remaining notes are on the crystal's structure and ground state.", "The gap of a halide in r²SCAN+rVV10 is typically 25 to 35% too narrow, by our tests."], "caution": "The crystal's structure or ground state is in some doubt; see the notes after the results.", "structure": {"cell": {"a": 6.981, "b": 11.89, "c": 11.936, "beta": 106.58}, "sites": [["Ba", "4a", 0, 0.1018, 0], ["Sn", "4a", 0.0462, 0.4364, 0.1026], ["Cl", "4a", 0.046, 0.2688, 0.2169], ["Cl", "4a", 0.0482, 0.3962, 0.4836], ["Cl", "4a", 0.2188, 0.3333, 0.9803], ["Cl", "4a", 0.2255, 0.1213, 0.4688], ["Cl", "4a", 0.3803, 0.4887, 0.2303], ["Cl", "4a", 0.3745, 0.0472, 0.2132]], "relaxed_in": "r²SCAN+rVV10", "starting_structure": "a guess, made by putting other elements into another crystal's structure, and relaxing or resizing it with learned potentials"}, "values": {"sites": {"Sn": {"isomer_shift_mm_per_s": 0.67, "quadrupole_splitting_mm_per_s": -0.26, "Vzz_1e21_V_per_m2": 3.08, "asymmetry": 0.39, "Vzz_axis": "towards a neighbouring Cl"}}}, "ground_state": {"method": "r²SCAN+rVV10", "program": "dft", "energy_above_hull_meV_per_atom": 36, "magnetic_order": "none"}, "notes_on_the_results": {"notes": ["By Löwdin's projections, Sn's valence shell holds 1.04 s and 1.78 p electrons, of which the p orbital along the axis of Vzz holds 0.59 electrons, and the two across it 0.59 each on average. These counts move charge from anions to cations, so they compare only between sites with like neighbours, and to about 0.03 electron. In our tests an imbalance of under 0.2 electron followed the gradient poorly. In a few test crystals an s electron was worth about +3.6 mm/s of shift, and a p electron −0.4.", "The remaining notes are on the crystal's structure and ground state.", "The crystal lies 36 meV per atom above another structure of this formula, one from our own calculations in space group C2/c."]}, "run_times": {"this_property": ["r²SCAN+rVV10 single point with electric field gradients (16 atoms, 96 k-points): 29 s on 16 vCPUs (Intel Xeon).", "r²SCAN+rVV10 single point (16 atoms, 96 k-points): 30 s on 16 vCPUs (Intel Xeon).", "Together these used 16 vCPU-minutes."]}}